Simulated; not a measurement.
{"formula": "MgCd3Te4", "space_group": "I-42m", "property": "band gap's change with temperature", "method": {"name": "the non-adiabatic theory of Allen, Heine and Cardona, with r²SCAN's electrons and harmonic phonons from displaced atoms in a supercell, and a learned potential's thermal expansion", "program": "VASP 6.6.1, with our DFT code for the Born charges, the electronic permittivity and the expansion's effect on the gap; UPET 0.3.1 for the learned potentials; phonopy 4.13.0 to test the phonons; and our own scripts for the force constants, the longest polar waves, Fröhlich's estimate and the expansion", "known_error": "In our tests on tetrahedral group IV, III–V and II–VI semiconductors, 12 slopes near 300 K were typically 12% off measurement, mostly too gentle, and 15 zero-point shifts 40% off (most against the values in Miglio et al., arXiv:2011.12765), mostly too large in size, but other crystals may err far more: in LiH the method missed nearly all of the gap's measured fall from 0 to 300 K."}, "notes": ["Each shift, and each change of the cell, is from the static crystal, whose atoms are at rest. A band edge's shift is positive upward in energy. The edges' wave vectors are the ground state's, and a real or warm crystal may order its valleys otherwise. Excitons, spin–orbit coupling and the phonons' anharmonicity are left out.", "The thermal expansion is by the quasi-harmonic approximation to first order, in the learned potential PET-OMAD, on a structure that the potential relaxed and DFT didn't. Its strains are put on the cell that is given, and DFT gives their effect on the gap.", "Such potentials' expansions are typically 10 to 20% off measurement, and sometimes far more, and they often err on which axis expands more.", "The phonons were calculated in one supercell, of 64 atoms and with one wave vector for its electrons, and interpolated to a mesh of 14×14×14, with a correction for longer polar waves.", "The interpolation has the atoms' dipoles but not their quadrupoles, which overstates the piezoelectric coupling to sound, and can steepen the gap's fall by a few hundredths of a meV/K.", "With Te, spin–orbit coupling can change an edge and its shift.", "The vibrations are calculated without rVV10, in the cell that was relaxed with it.", "Fröhlich's binding, αħω, is what the field of the polar phonons alone would give a carrier at its band edge, and is only for comparison. Its mass is the square of the mean of √m over directions and over the edge's bands, a polar phonon's energy from the edge.", "The gap at 300 K is the ground state's gap without spin–orbit coupling plus the shift, so it has that gap's error.", "The remaining notes are on the crystal's structure and ground state.", "The gap in r²SCAN+rVV10 is typically 20 to 30% too narrow, by our tests.", "With spin–orbit coupling a gap in r²SCAN+rVV10 is usually too narrow, so it needn't be nearer the real one than the gap without."], "structure": {"cell": {"a": 6.497, "c": 12.993}, "sites": [["Mg", "2a", 0, 0, 0], ["Cd", "2b", 0, 0, 0.5], ["Cd", "4d", 0, 0.5, 0.25], ["Te", "8i", 0.2472, 0.2472, 0.1237]], "relaxed_in": "r²SCAN+rVV10", "starting_structure": "a calculated one from the Alexandria database"}, "values": {"slope_at_300_K_meV_per_K": -0.47, "zero_point_shift_meV": -60, "shift_at_300_K_meV": -170, "change_from_0_to_300_K_meV": -110, "band_gap_at_300_K_in_r²SCAN+rVV10_eV": 1.47, "by_vibrations_at_a_fixed_lattice": {"slope_at_300_K_meV_per_K": -0.42, "zero_point_shift_meV": -47, "shift_at_300_K_meV": -150}, "by_thermal_expansion": {"slope_at_300_K_meV_per_K": -0.06, "zero_point_shift_meV": -13, "shift_at_300_K_meV": -21}, "valence_edge_at_a_fixed_lattice": {"at": "Γ", "slope_at_300_K_meV_per_K": 0.22, "zero_point_shift_meV": 28, "shift_at_300_K_meV": 81}, "conduction_edge_at_a_fixed_lattice": {"at": "Γ", "slope_at_300_K_meV_per_K": -0.19, "zero_point_shift_meV": -19, "shift_at_300_K_meV": -69}, "frohlich_coupling": {"hole": 0.91, "electron": 0.4}, "frohlich_binding_meV": {"hole": 20, "electron": 9}, "frohlich_mass_m_e": {"hole": 0.66, "electron": 0.13}, "mean_electronic_permittivity": 6.7, "mean_static_permittivity": 9.5, "mean_polar_phonon_meV": 22, "mean_phonon_meV": 14, "rms_displacement_along_one_axis_pm": {"Mg": {"0 K": 6.3, "300 K": 14.1}, "Cd": {"0 K": 4.9, "300 K": 15.2}, "Te": {"0 K": 4.3, "300 K": 13.0}}, "volume_change_in_a_learned_potential_percent": {"0 K": 0.36, "300 K": 0.61}, "axes_change_at_300_K_in_a_learned_potential_percent": {"a": 0.23, "c": 0.14}}, "ground_state": {"method": "r²SCAN+rVV10", "program": "our DFT code", "energy_above_hull_meV_per_atom": 2, "band_gap_eV": 1.64, "band_gap_with_spin_orbit_eV": 1.38, "magnetic_order": "none"}, "notes_on_the_results": {"notes": ["A second learned potential, PET-MAD, gives its own expansion, likewise of a structure that it relaxed, which moves the gap by −11 meV at 0 K and −31 meV at 300 K, with a slope of −0.115 meV/K.", "Halving that mesh moves the shifts at 0 and 300 K by 12 and 0 meV, and the slope by 0.05 meV/K.", "In VASP's runs for the vibrations, the gap between the wave vectors of the ground state's edges is 1.67 eV before any shift."]}, "run_times": {"this_property": ["Our DFT code, r²SCAN single point (8 atoms, 75 k-points): 9 s on 4 vCPUs (AMD EPYC).", "Our DFT code, r²SCAN DFPT permittivity and Born charges with their ground state (8 atoms, 75 k-points, 7×7×7 k-mesh for the density and further k-points of its own for the field's response): 45 s on 16 vCPUs (AMD EPYC).", "The learned potential PET-OMAD, relaxation, and quasi-harmonic phonons in supercells (8-atom unit cell): 2.1 min on 4 vCPUs (AMD EPYC).", "Our DFT code, r²SCAN+rVV10 single point, 7 runs (8 atoms, 147 k-points): 13 to 18 s each on 4 vCPUs (AMD EPYC), summing to 1.9 min.", "Our DFT code, r²SCAN+rVV10 single point with band energies, 7 runs (8 atoms, 32 k-points, bands at 31 k-points): 15 to 20 s each on 4 vCPUs (AMD EPYC), summing to 2.1 min.", "The learned potential PET-MAD, relaxation, and quasi-harmonic phonons in supercells (8-atom unit cell): 1.9 min on 4 vCPUs (Intel Xeon)."]}}